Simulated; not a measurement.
{"formula": "La5BiSb4", "space_group": "R-3m", "property": "electric field gradients and quadrupole couplings", "method": {"name": "r²SCAN+rVV10", "program": "dft", "known_error": "In our tests on 74 crystals, 83 quadrupole couplings of various elements lay typically 10% from the measured ones, and within 25% four times in five, though small ones can be far off."}, "notes": ["The gradients are for atoms at rest. Vzz is the tensor's principal value of largest size. A coupling is the size of eQVzz/h, for the isotope's tabulated quadrupole moment Q (Stone, IAEA, INDC(NDS)-0833, 2021, and for Bi arXiv:2503.19488). A site's number counts its element's sites in the structure's order. The gradients are calculated with harder PAW data than usual, which can change the gradients at elements other than Bi by about a tenth.", "Spin–orbit coupling is left out, which can move the gradients at and beside Bi and Sb. In our tests it moved some heavy elements' by next to nothing, and Bi's in Bi₂Se₃ by over half."], "structure": {"cell": {"a": 4.631, "c": 56.744}, "sites": [["La", "3a", 0, 0, 0], ["La", "6c", 0, 0, 0.2009], ["La", "6c", 0, 0, 0.3996], ["Bi", "3b", 0, 0, 0.5], ["Sb", "6c", 0, 0, 0.0995], ["Sb", "6c", 0, 0, 0.3002]], "relaxed_in": "r²SCAN+rVV10", "starting_structure": "a guess, made by putting other elements into another crystal's structure, and relaxing or resizing it with learned potentials"}, "values": {"sites": {"La1": {"Vzz_1e21_V_per_m2": 0.04}, "La2": {"Vzz_1e21_V_per_m2": -0.02}, "La3": {"Vzz_1e21_V_per_m2": 0.01}, "Bi": {"Vzz_1e21_V_per_m2": 0.51, "asymmetry": 0.0, "Vzz_axis": "along c", "isotope": "209Bi", "quadrupole_coupling_size_MHz": 5.16, "highest_NQR_line_MHz": 0.86}, "Sb1": {"Vzz_1e21_V_per_m2": -0.14, "asymmetry": 0.0, "isotope": "121Sb", "quadrupole_coupling_size_MHz": 1.79, "highest_NQR_line_MHz": 0.537}, "Sb2": {"Vzz_1e21_V_per_m2": -0.07, "asymmetry": 0.0, "isotope": "121Sb", "quadrupole_coupling_size_MHz": 0.871, "highest_NQR_line_MHz": 0.261}}}, "ground_state": {"method": "r²SCAN+rVV10", "program": "dft", "energy_above_hull_meV_per_atom": 0, "magnetic_order": "none"}, "notes_on_the_results": {"notes": ["By Löwdin's projections, Bi's p orbital along the axis of Vzz holds 1.29 electrons, and the two across it 1.29 each on average. These counts move charge from anions to cations, so they compare only between sites with like neighbours, and to about 0.03 electron. In our tests an imbalance of under 0.2 electron followed the gradient poorly.", "At La1, La2, La3, Sb1 and Sb2, a coarser mesh of k-points may change the gradient by up to a quarter, or by 0.04 × 10²¹ V/m² where it is small.", "At La1 the asymmetry comes out as 0.00, and 139La's coupling and highest NQR line as 0.176 and 0.038 MHz. Only Vzz is given as a value, and it shows only that the gradient is near zero, since in a metal so small a one may be mostly the k-mesh's noise.", "At La2 the asymmetry comes out as 0.00, and 139La's coupling and highest NQR line as 0.082 and 0.018 MHz. Only Vzz is given as a value, and it shows only that the gradient is near zero, since in a metal so small a one may be mostly the k-mesh's noise.", "At La3 the asymmetry comes out as 0.00, and 139La's coupling and highest NQR line as 0.051 and 0.011 MHz. Only Vzz is given as a value, and it shows only that the gradient is near zero, since in a metal so small a one may be mostly the k-mesh's noise.", "The remaining notes are on the crystal's structure and ground state.", "Spin–orbit coupling takes the ground state's density of states at the Fermi level from 0.08 to 0.13 per eV per atom."]}, "run_times": {"this_property": ["r²SCAN+rVV10 single point with electric field gradients, 2 runs (10 atoms, 800 eV cutoff): 39 s (675 k-points) and 81 s (1,568 k-points) on 16 vCPUs (AMD EPYC).", "r²SCAN+rVV10 single point (10 atoms, 289 k-points): 15 s on 16 vCPUs (AMD EPYC).", "Together these used 36 vCPU-minutes."]}}